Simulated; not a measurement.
{"formula": "CuIn4SnS8", "space_group": "R3m", "property": "lattice thermal conductivity", "of": {"temperature_K": 600}, "method": {"name": "the phonons' Boltzmann equation with three-phonon, four-phonon and isotope scattering but none by electrons, and wave-like tunnelling between branches, on forces from r²SCAN", "program": "The DFT code, phono3py 4.13 and FourPhonon 1.3, with our own scripts for the force constants", "known_error": "In our tests near 300 K, some in PBEsol, crystals that were too anharmonic for this method or had imaginary modes came out at 0.3 to 4 times the measured value."}, "notes": ["The crystal is taken as perfectly ordered, and any mixing of its elements on one kind of site, as in a solid solution, would usually lower the conductivity, and greatly if their masses differ widely.", "In r²SCAN the crystal has no gap, or one of under 0.1 eV. Heat that electrons carry, which is most of a good metal's, is left out, and so is their scattering of phonons. In our test, InAs, InSb and black phosphorus, whose calculated gaps are under 0.1 eV, came within 13% of their measured conductivities. Cu, TiC and θ-TaN came within 15% of the lattice's part in published calculations that have that scattering, but W was 4 times as high. Al was about 2 to 3.5 times as high as published even without it. TiN, HfN, TaC and NbC, which were checked for their high values, were 4 to 9 times as high as published lattice parts.", "An element's sites are numbered in the order in which the structure lists them.", "The supercells' electrons are smeared by 0.2 eV, which weakens any anomaly that comes from the Fermi surface.", "Wavevectors q are in the reciprocal axes of the conventional cell.", "The values leave out spin–orbit coupling."], "caution": "Some of these results are doubtful; see the notes after them.", "values": {"conductivity_W_per_m_K": null}, "structure": {"cell": {"a": 7.663, "c": 18.483}, "sites": [["Cu", "3a", 0, 0, 0], ["In", "3a", 0, 0, 0.244], ["In", "9b", 0.1741, 0.8259, 0.4536], ["Sn", "3a", 0, 0, 0.6282], ["S", "3a", 0, 0, 0.3802], ["S", "3a", 0, 0, 0.8696], ["S", "9b", 0.1664, 0.8336, 0.7075], ["S", "9b", 0.1773, 0.8227, 0.2016]], "relaxed_in": "r²SCAN", "starting_structure": "a calculated one from the Alexandria database"}, "ground_state": {"method": "r²SCAN", "program": "dft", "energy_above_hull_meV_per_atom": 40, "magnetic_order": "none"}, "notes_on_the_results": {"notes": ["The conductivity isn't settled, since at 600 K the calculated widths of its phonons are on average 8.9% of their frequencies, and we trust this perturbation theory only up to 8%. The fitted force constants give no imaginary phonon.", "The solution itself came to 1.18 W/(m K), as a mean over directions. That and the figures below may be far off, and count as no values. In our tests, crystals that were too anharmonic mostly came out at 0.4 to 0.9 times their measured conductivities, but CuI at 4 times. The force constants were fitted to the forces in 100 randomly displaced supercells, without the long-range forces of Born charges, which need a gap.", "By direction, the solution came to 1.21 W/(m K) in the plane of a and b, and 1.10 along c.", "The heat capacity is 1.82 MJ/(m³ K). In displacements as large as classical thermal motion's, the cubic forces are 29% of the harmonic ones. The strongest bonds set that figure, which says little of a loosely held atom. Over all the modes, most of which carry little heat, the phonons' widths are on average 8.9% of their frequencies. Four-phonon collisions make 17% of the scattering of those that carry the heat.", "Half of the heat is carried by phonons below 27 cm⁻¹, and nine tenths below 98, in a spectrum that reaches 343. Half is carried by free paths of over 23 nm, in modes that hold 0.33% of the heat capacity. Half is carried by phonons that are faster than 2.3 km/s, and half by those that live longer than 9.0 ps. These medians follow whichever modes still carry the heat, so more scattering can raise them.", "By frequency, in steps of 20 cm⁻¹ from zero, the shares of the heat are 25, 44, 16, 2, 3, 3, 2 and 2%, with 4% above 160. By branch, counted from the lowest at each wavevector, the first 6 carry 30, 36, 15, 2, 2 and 2%, and the other 36 together 13%.", "These are the 8 modes with the largest shares of the heat on this mesh of 729 wavevectors, each with its number of equivalent wavevectors, its frequency, speed and lifetime, and their joint share: branch 2 at q = (1/9, 0, 0), ×6, 14 cm⁻¹, 2.6 km/s, 66 ps, 9.0%; branch 1 at q = (1/9, 0, 0), ×6, 12 cm⁻¹, 2.3 km/s, 72 ps, 7.6%; branch 3 at q = (1/9, 0, 0), ×6, 27 cm⁻¹, 4.9 km/s, 15 ps, 7.1%; branch 2 at q = (0, 1/9, 1/3), ×6, 22 cm⁻¹, 2.5 km/s, 34 ps, 4.3%; branch 3 at q = (1/9, 0, 1/3), ×6, 39 cm⁻¹, 4.6 km/s, 7.7 ps, 3.1%; branch 2 at q = (0, 0, 1/3), ×2, 13 cm⁻¹, 2.1 km/s, 66 ps, 2.5%; branch 1 at q = (0, 0, 1/3), ×2, 13 cm⁻¹, 2.1 km/s, 66 ps, 2.5%; branch 2 at q = (1/9, 1/9, 0), ×6, 27 cm⁻¹, 2.6 km/s, 18 ps, 2.1%. The modes nearest Γ also stand for the longer waves that the mesh misses, so their shares, and those of the lowest frequencies, depend on the mesh. The four-phonon rates are sampled at random, so the lifetime and share of a mode that is scattered mostly that way can be far off.", "It would be 17% higher without four-phonon scattering, the same with one isotope of each element, and the same by relaxation times, which treat every collision as resisting the flow. Tunnelling between modes gives 24% of it, or 0.28 W/(m K), which is left out of the shares of the heat above. Our own correction for the longest sound waves, which phono3py's mesh samples poorly, gives 13% of the conductivity. In grains of 100 nm, whose walls scatter every phonon, it is 0.90 W/(m K), or 76% as much. That includes 0.28 W/(m K) of tunnelling, which was calculated again with the walls' scattering added to the modes' widths. Of the heat in those grains, tunnelling aside, half is carried below 38 cm⁻¹ and nine tenths below 121, and the lowest three branches carry 74%. With tunnelling, the conductivity within such a grain is 0.92 W/(m K) along a, 0.92 along b and 0.86 along c. Tunnelling isn't calculated again for the mean values without four-phonon scattering and with one isotope of each element, but is held at 0.28 W/(m K).", "By the fitted force constants, the lowest optical mode at Γ is 51 cm⁻¹, with 56% of its kinetic energy on In (56% on In2), 31% on Sn and 13% on S; and the lowest mode of the waves that double the cell, at q = (1/2, 0, 1/2), is 39 cm⁻¹, moving the atoms mostly along c, with 50% of its kinetic energy on In (41% on In2), 22% on S and 22% on Sn. Under 40 cm⁻¹ the fit can be off by tens of cm⁻¹, and can hide a weak instability. A mode can be low because its atoms are heavy, so these shares needn't show which atom is held most loosely.", "At 600 K its phonons are strongly damped. Heat then also shifts their frequencies, which is left out, and can change the value by a third or more.", "A separate calculation of its harmonic spectrum, by frozen waves, found no imaginary mode at its own wavevectors."]}, "run_times": {"this_property": ["Drawing of randomly displaced supercells: 2 s on 4 vCPUs (AMD EPYC).", "r²SCAN single point, 104 runs: from 12 s (42 atoms, 24 k-points) to 2.6 min (70 atoms, 40 k-points) on 16 vCPUs, summing to 77 min.", "phono3py and FourPhonon, phonon Boltzmann transport with three-phonon scattering and randomly sampled four-phonon processes, after a fit of force constants to given forces (14 atoms, 729 three-phonon q-points): 5.1 min on 16 vCPUs (AMD EPYC).", "Together these used 22 vCPU-hours."]}}